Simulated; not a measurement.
{"formula": "KSn2Br5", "space_group": "I4/mcm", "property": "large polarons", "method": {"name": "r²SCAN+rVV10, by Fröhlich's model and Feynman's solution of it, from the band masses, the Born charges and the vibrations at Γ, with the response to a field in r²SCAN", "program": "dft", "known_error": "In our tests on six simple semiconductors and halides, the electrons' coupling lay within 20% of the value that follows from measurements in five (listed by Devreese, arXiv:cond-mat/0004497) and was half of it in CuCl (whose measured phonon we took from memory), and holes, edges of d or f bands and compounds of Pb, Bi or Po weren't tested."}, "notes": ["Spin–orbit coupling is left out. Where an edge is made of the levels of Sn or Br, other than s levels, it can change that carrier's mass severalfold, and the other values change with the mass.", "Masses are in electron masses, at the polar phonons' energy from each band edge, and α is the Fröhlich coupling. The model leaves out short-range forces, which can trap a carrier whatever its α.", "Here k is in the reciprocal vectors of the cell that is given.", "The remaining notes are on the crystal's structure and ground state.", "The gap of a halide in r²SCAN+rVV10 is typically 25 to 35% too narrow, by our tests."], "caution": "Some of these results are doubtful; see the notes after them.", "values": {"electron_frohlich_coupling": 4.74, "electron_polaron_binding_meV": 71, "electron_polaron_mass_m_e": null, "hole_frohlich_coupling": 7.3, "hole_polaron_binding_meV": null, "hole_polaron_mass_m_e": null, "mean_longitudinal_polar_phonon_meV": 15}, "structure": {"cell": {"a": 8.284, "c": 14.345}, "sites": [["K", "4a", 0, 0, 0.25], ["Sn", "8h", 0.1746, 0.6746, 0], ["Br", "4c", 0, 0, 0], ["Br", "16l", 0.162, 0.662, 0.3609]], "relaxed_in": "r²SCAN+rVV10", "starting_structure": "a calculated one from the Materials Project"}, "ground_state": {"method": "r²SCAN+rVV10", "program": "dft", "energy_above_hull_meV_per_atom": 0, "magnetic_order": "none"}, "notes_on_the_results": {"notes": ["ε∞ is 4.79 and ε₀ is too large to be sure of, and 1/ε∞ − 1/ε₀, as a mean over directions, is 0.201. The longitudinal polar modes that screen most lie between 7 and 23 meV. One mean stands for them only roughly.", "Electrons, at the zone-boundary point k = (0, 0, 1): the conductivity mass is 0.41, and α uses ⟨√m⟩² = 0.52. Summed over the polar modes, α is 4.74, and with a mean phonon of 14 meV the length √(ħ/2mω) is 22.7 Å. The polaron is bound by 71.4 meV, and its mass is 3.9. With the band's anisotropy, the coupling is taken to add to the polaron's mass as α = 6.47 would in a round band. By direction and band, the masses run from about 0.26 to 5.2 or more, so one mass stands for them only roughly. The polaron's mass counts as no value, since at so strong a coupling it rises steeply with any error in α, and the carrier may trap itself. At 0.44 Å⁻¹ from this edge the band is still within 0.03 eV of it, where even the heaviest fitted mass would put it 0.14 eV away. So the band is flatter along that way than the model takes it to be, or has another valley there, and these carriers' values are rough.", "Holes, at a point near k = (0.3, 0.3, 1): the conductivity mass is 1.4, and α uses ⟨√m⟩² = 1.4. Summed over the polar modes, α is 7.30, and with a mean phonon of 15 meV the length √(ħ/2mω) is 13.6 Å. The polaron is bound by 128 meV, and its mass is 29. The polaron's binding and mass count as no value, since so strongly coupled a carrier may well trap itself and hop, which a large polaron's model doesn't describe.", "The lowest vibration at Γ, at 17 cm⁻¹, is too near zero to tell whether the crystal would distort."]}, "run_times": {"this_property": ["r²SCAN+rVV10 finite-difference Γ-point phonons with their ground state (16 atoms, 32 k-points): 42 s on 16 vCPUs (AMD EPYC).", "r²SCAN DFPT permittivity and Born charges with their ground state (16 atoms, 32 k-points, further k-points of its own for the field's response): 17 s on 16 vCPUs (AMD EPYC).", "r²SCAN+rVV10 single point with band energies, 2 runs (16 atoms, 3×3×3 k-mesh): 10 s (bands at 49 k-points) and 15 s (bands at 91 k-points) on 16 vCPUs (AMD EPYC).", "Together these used 22 vCPU-minutes."]}}